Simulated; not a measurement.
{"material": "In₀.₀₆₂₅Al₀.₉₃₇₅As₀.₂₅Sb₀.₇₅/ZnS₀.₁₂₅Te₀.₈₇₅ on ZnS₀.₁₂₅Te₀.₈₇₅(110)", "family": "junctions between semiconductors of different families", "design": {"substrate": "ZnS0.125Te0.875", "face": "110", "first": "In0.0625Al0.9375As0.25Sb0.75", "second": "ZnS0.125Te0.875"}, "junction": "In₀.₀₆₂₅Al₀.₉₃₇₅As₀.₂₅Sb₀.₇₅/ZnS₀.₁₂₅Te₀.₈₇₅ on ZnS₀.₁₂₅Te₀.₈₇₅(110)", "substrate": "ZnS0.125Te0.875", "face": "110", "method": "VASP. Each layer is strained to the substrate's lattice and relaxed in r²SCAN+rVV10. Its band edges are HSE06's, plus the shift that spin–orbit coupling gives the valence edge in r²SCAN. A superlattice of the two, relaxed in r²SCAN, lines them up. An alloy's conduction edge is the centre of its lowest unfolded valley. Its valence edge comes from the centre of its cell's three top levels, split again by the standard three-band formula, with its parents' calculated splitting under this strain and the cell's own strength of spin–orbit coupling.", "check_against_measurements": {"summary": "Against 14 measured junctions between families, the barrier for holes missed by 0.38 eV on average and by up to 0.75. Ten have germanium or its tin alloy as one side, six of them from one laboratory, and all ten steps came out too large in size. Only two join a III–V to a II–VI, and both came out about 0.2 eV too small. The other two, with silicon and copper chloride, came out 0.6 eV too small, and silicon-rich layers were left out of these rules after that was seen. Ten were measured on (001), where the offset depends on the interface's make-up, and all were calculated on (110). Barriers for electrons missed by 0.34 on average, their changes were no better than predicting none, and the gaps weren't scored.", "properties": {"barrier for holes": {"bar": "missed, with values 0.38 eV off on average against a bar of 0.34, though its error in a change is 0.17 where predicting no change has 0.49", "least_change_taken_as_resolved": "0.65 eV"}}, "failed": {"barrier for electrons": "an error in a change of 0.34 eV, against a bar of 0.17 and 0.33 for predicting no change"}}, "limits": "The atoms are at rest and the interfaces abrupt. Each layer is taken as coherent and uniform, whether or not it could be grown so. This method's gaps are mostly too small, by up to about 0.3 eV in cubic III–V compounds, 0.5 in cubic II–VI ones and 0.9 in ZnO, so it can close a narrow gap that is really open. Real interfaces between families mix and dope each other, which is left out. Against the centre of the top levels in cells of 256 atoms, in r²SCAN without spin–orbit coupling, an alloy's valence edge was mostly within 0.04 eV, but up to 0.12 too low in alloys of very unlike anions, whose highest, partly localised level lay up to 0.18 above it. The small cell also mixes the valleys, so the conduction edge can lie 0.3 eV above the cell's lowest level, and is then uncertain by about 0.1.", "definition": "A barrier is the step in energy that a carrier meets in passing from the first layer into the second, as the mean of the superlattice's two interfaces. For electrons it is the second layer's conduction edge less the first's, and for holes the first layer's valence edge less the second's.", "barriers_eV": {"HSE06": {"electrons": 0.14, "holes": 0.541}, "HSE06 with spin–orbit coupling": {"electrons": 0.14, "holes": 0.445}}, "alignment_as_calculated": "of type I, with both carriers in the first layer, though its smaller barrier is near enough to zero for the method's error to change the type", "first_layer": {"material": "In0.0625Al0.9375As0.25Sb0.75", "cell": "one special quasirandom structure of 32 atoms", "unstrained_a_by_Vegards_law_A": 6.063, "mean_strain_in_plane_percent": -1.09, "strain_along_growth_axis_percent": 0.74, "mean_tensile_stress_in_plane_GPa": -1.3, "mean_bond_lengths_A": {"Al–As": 2.491, "Al–Sb": 2.647, "In–As": 2.633, "In–Sb": 2.765}, "band_gap_eV": {"HSE06": 1.507, "HSE06 with spin–orbit coupling": 1.342}, "HSE06_valleys_above_conduction_edge_eV": {"X": [0.14, 0.11, 0.0], "Δ": [0.17, 0.17, 0.04], "L": [0.49, 0.49, 0.27, 0.29], "Γ": [0.52]}, "splitting_of_top_two_valence_bands_from_its_parents_under_this_strain_eV": 0.089, "small_cells_own_highest_level_above_the_valence_edge_eV": 0.031, "structure_before_relaxing": {"cell_A": [[8.481, 0.0, 0.0], [0.0, 11.994, 0.0], [0.0, 0.0, 8.631]], "symbols": ["In", "As", "Al", "Sb", "Al", "Sb", "Al", "Sb", "Al", "As", "Al", "Sb", "Al", "Sb", "Al", "Sb", "Al", "As", "Al", "Sb", "Al", "Sb", "Al", "As", "Al", "Sb", "Al", "Sb", "Al", "Sb", "Al", "Sb"], "positions_A": [[0.0, 0.0, 1.079], [0.0, 1.499, 3.237], [2.12, 2.998, 3.237], [2.12, 4.498, 1.079], [0.0, 0.0, 5.394], [0.0, 1.499, 7.552], [2.12, 2.998, 7.552], [2.12, 4.498, 5.394], [0.0, 5.997, 1.079], [0.0, 7.496, 3.237], [2.12, 8.996, 3.237], [2.12, 10.495, 1.079], [0.0, 5.997, 5.394], [0.0, 7.496, 7.552], [2.12, 8.996, 7.552], [2.12, 10.495, 5.394], [4.241, 0.0, 1.079], [4.241, 1.499, 3.237], [6.361, 2.998, 3.237], [6.361, 4.498, 1.079], [4.241, 0.0, 5.394], [4.241, 1.499, 7.552], [6.361, 2.998, 7.552], [6.361, 4.498, 5.394], [4.241, 5.997, 1.079], [4.241, 7.496, 3.237], [6.361, 8.996, 3.237], [6.361, 10.495, 1.079], [4.241, 5.997, 5.394], [4.241, 7.496, 7.552], [6.361, 8.996, 7.552], [6.361, 10.495, 5.394]]}, "structure_after_relaxing": {"cell_A": [[8.481, 0.0, 0.0], [0.0, 11.994, 0.0], [0.0, 0.0, 8.638]], "symbols": ["In", "As", "Al", "Sb", "Al", "Sb", "Al", "Sb", "Al", "As", "Al", "Sb", "Al", "Sb", "Al", "Sb", "Al", "As", "Al", "Sb", "Al", "Sb", "Al", "As", "Al", "Sb", "Al", "Sb", "Al", "Sb", "Al", "Sb"], "positions_A": [[-0.016, 0.126, 1.176], [-0.018, 1.616, 3.347], [2.133, 2.867, 3.272], [2.095, 4.458, 1.145], [-0.002, 0.101, 5.278], [-0.021, 1.584, 7.451], [2.128, 3.052, 7.551], [2.119, 4.492, 5.352], [-0.012, 6.059, 1.203], [-0.021, 7.442, 3.268], [2.015, 8.87, 3.269], [2.185, 10.439, 1.132], [-0.098, 5.971, 5.291], [-0.017, 7.452, 7.545], [2.126, 9.012, 7.524], [2.101, 10.514, 5.338], [4.255, 0.099, 1.222], [4.26, 1.535, 3.266], [6.351, 2.954, 3.344], [6.38, 4.446, 1.12], [4.24, 0.072, 5.271], [4.264, 1.502, 7.549], [6.356, 3.137, 7.431], [6.377, 4.477, 5.334], [4.244, 5.974, 1.095], [4.253, 7.45, 3.266], [6.459, 8.893, 3.257], [6.292, 10.439, 1.136], [4.356, 5.888, 5.371], [4.258, 7.44, 7.522], [6.355, 9.039, 7.541], [6.377, 10.516, 5.341]]}}, "second_layer": {"material": "ZnS0.125Te0.875", "cell": "one special quasirandom structure of 32 atoms", "unstrained_a_by_Vegards_law_A": 5.997, "mean_strain_in_plane_percent": 0.0, "strain_along_growth_axis_percent": 0.11, "mean_tensile_stress_in_plane_GPa": 0.0, "mean_bond_lengths_A": {"Zn–S": 2.4, "Zn–Te": 2.629}, "band_gap_eV": {"HSE06": 2.188, "HSE06 with spin–orbit coupling": 1.927}, "HSE06_valleys_above_conduction_edge_eV": {"Γ": [0.0], "L": [0.53, 0.58, 0.57, 0.52], "Δ": [0.84, 0.84, 0.81], "X": [0.88, 0.87, 0.83]}, "splitting_of_top_two_valence_bands_from_its_parents_under_this_strain_eV": 0.0, "small_cells_own_highest_level_above_the_valence_edge_eV": 0.022, "structure_before_relaxing": {"cell_A": [[8.481, 0.0, 0.0], [0.0, 11.994, 0.0], [0.0, 0.0, 8.481]], "symbols": ["Zn", "S", "Zn", "Te", "Zn", "Te", "Zn", "S", "Zn", "Te", "Zn", "Te", "Zn", "Te", "Zn", "Te", "Zn", "Te", "Zn", "Te", "Zn", "Te", "Zn", "Te", "Zn", "Te", "Zn", "Te", "Zn", "Te", "Zn", "Te"], "positions_A": [[0.0, 0.0, 1.06], [0.0, 1.499, 3.18], [2.12, 2.998, 3.18], [2.12, 4.498, 1.06], [0.0, 0.0, 5.301], [0.0, 1.499, 7.421], [2.12, 2.998, 7.421], [2.12, 4.498, 5.301], [0.0, 5.997, 1.06], [0.0, 7.496, 3.18], [2.12, 8.996, 3.18], [2.12, 10.495, 1.06], [0.0, 5.997, 5.301], [0.0, 7.496, 7.421], [2.12, 8.996, 7.421], [2.12, 10.495, 5.301], [4.241, 0.0, 1.06], [4.241, 1.499, 3.18], [6.361, 2.998, 3.18], [6.361, 4.498, 1.06], [4.241, 0.0, 5.301], [4.241, 1.499, 7.421], [6.361, 2.998, 7.421], [6.361, 4.498, 5.301], [4.241, 5.997, 1.06], [4.241, 7.496, 3.18], [6.361, 8.996, 3.18], [6.361, 10.495, 1.06], [4.241, 5.997, 5.301], [4.241, 7.496, 7.421], [6.361, 8.996, 7.421], [6.361, 10.495, 5.301]]}, "structure_after_relaxing": {"cell_A": [[8.481, 0.0, 0.0], [0.0, 11.994, 0.0], [0.0, 0.0, 8.49]], "symbols": ["Zn", "S", "Zn", "Te", "Zn", "Te", "Zn", "S", "Zn", "Te", "Zn", "Te", "Zn", "Te", "Zn", "Te", "Zn", "Te", "Zn", "Te", "Zn", "Te", "Zn", "Te", "Zn", "Te", "Zn", "Te", "Zn", "Te", "Zn", "Te"], "positions_A": [[0.02, 0.182, 1.233], [0.038, 1.553, 3.215], [1.974, 2.998, 3.33], [2.095, 4.437, 1.081], [0.002, 0.149, 5.146], [0.029, 1.528, 7.409], [2.101, 3.132, 7.259], [2.088, 4.443, 5.27], [0.008, 5.991, 1.055], [0.022, 7.448, 3.213], [2.12, 8.995, 3.188], [2.088, 10.544, 1.091], [0.161, 5.847, 5.301], [0.025, 7.45, 7.391], [2.102, 9.034, 7.435], [2.09, 10.542, 5.285], [4.224, 0.043, 1.068], [4.222, 1.559, 3.206], [6.531, 2.867, 3.203], [6.383, 4.451, 1.099], [4.244, 0.009, 5.296], [4.204, 1.547, 7.405], [6.367, 2.998, 7.428], [6.381, 4.465, 5.281], [4.228, 5.955, 1.078], [4.214, 7.444, 3.217], [6.358, 8.96, 3.202], [6.392, 10.542, 1.085], [4.069, 5.815, 5.286], [4.215, 7.449, 7.398], [6.381, 8.995, 7.41], [6.396, 10.539, 5.281]]}}, "superlattice_before_relaxing": {"cell_A": [[8.481, 0.0, 0.0], [0.0, 11.994, 0.0], [0.0, 0.0, 34.257]], "symbols": ["In", "As", "Al", "Sb", "Al", "Sb", "Al", "Sb", "Al", "As", "Al", "Sb", "Al", "Sb", "Al", "Sb", "Al", "As", "Al", "Sb", "Al", "Sb", "Al", "As", "Al", "Sb", "Al", "Sb", "Al", "Sb", "Al", "Sb", "In", "As", "Al", "Sb", "Al", "Sb", "Al", "Sb", "Al", "As", "Al", "Sb", "Al", "Sb", "Al", "Sb", "Al", "As", "Al", "Sb", "Al", "Sb", "Al", "As", "Al", "Sb", "Al", "Sb", "Al", "Sb", "Al", "Sb", "Zn", "S", "Zn", "Te", "Zn", "Te", "Zn", "S", "Zn", "Te", "Zn", "Te", "Zn", "Te", "Zn", "Te", "Zn", "Te", "Zn", "Te", "Zn", "Te", "Zn", "Te", "Zn", "Te", "Zn", "Te", "Zn", "Te", "Zn", "Te", "Zn", "S", "Zn", "Te", "Zn", "Te", "Zn", "S", "Zn", "Te", "Zn", "Te", "Zn", "Te", "Zn", "Te", "Zn", "Te", "Zn", "Te", "Zn", "Te", "Zn", "Te", "Zn", "Te", "Zn", "Te", "Zn", "Te", "Zn", "Te"], "positions_A": [[8.465, 0.126, 1.176], [8.463, 1.616, 3.347], [2.133, 2.867, 3.272], [2.095, 4.458, 1.145], [8.479, 0.101, 5.278], [8.46, 1.584, 7.451], [2.128, 3.052, 7.551], [2.119, 4.492, 5.352], [8.469, 6.059, 1.203], [8.46, 7.442, 3.268], [2.015, 8.87, 3.269], [2.185, 10.439, 1.132], [8.383, 5.971, 5.291], [8.464, 7.452, 7.545], [2.126, 9.012, 7.524], [2.101, 10.514, 5.338], [4.255, 0.099, 1.222], [4.26, 1.535, 3.266], [6.351, 2.954, 3.344], [6.38, 4.446, 1.12], [4.24, 0.072, 5.271], [4.264, 1.502, 7.549], [6.356, 3.137, 7.431], [6.377, 4.477, 5.334], [4.244, 5.974, 1.095], [4.253, 7.45, 3.266], [6.459, 8.893, 3.257], [6.292, 10.439, 1.136], [4.356, 5.888, 5.371], [4.258, 7.44, 7.522], [6.355, 9.039, 7.541], [6.377, 10.516, 5.341], [8.465, 0.126, 9.814], [8.463, 1.616, 11.985], [2.133, 2.867, 11.911], [2.095, 4.458, 9.783], [8.479, 0.101, 13.916], [8.46, 1.584, 16.089], [2.128, 3.052, 16.189], [2.119, 4.492, 13.991], [8.469, 6.059, 9.841], [8.46, 7.442, 11.906], [2.015, 8.87, 11.907], [2.185, 10.439, 9.771], [8.383, 5.971, 13.929], [8.464, 7.452, 16.183], [2.126, 9.012, 16.162], [2.101, 10.514, 13.976], [4.255, 0.099, 9.86], [4.26, 1.535, 11.904], [6.351, 2.954, 11.982], [6.38, 4.446, 9.759], [4.24, 0.072, 13.909], [4.264, 1.502, 16.187], [6.356, 3.137, 16.069], [6.377, 4.477, 13.972], [4.244, 5.974, 9.733], [4.253, 7.45, 11.904], [6.459, 8.893, 11.895], [6.292, 10.439, 9.774], [4.356, 5.888, 14.009], [4.258, 7.44, 16.16], [6.355, 9.039, 16.179], [6.377, 10.516, 13.979], [0.02, 0.182, 18.509], [0.038, 1.553, 20.491], [1.974, 2.998, 20.606], [2.095, 4.437, 18.357], [0.002, 0.149, 22.422], [0.029, 1.528, 24.685], [2.101, 3.132, 24.536], [2.088, 4.443, 22.546], [0.008, 5.991, 18.331], [0.022, 7.448, 20.489], [2.12, 8.995, 20.465], [2.088, 10.544, 18.367], [0.161, 5.847, 22.577], [0.025, 7.45, 24.668], [2.102, 9.034, 24.711], [2.09, 10.542, 22.562], [4.224, 0.043, 18.345], [4.222, 1.559, 20.482], [6.531, 2.867, 20.479], [6.383, 4.451, 18.375], [4.244, 0.009, 22.572], [4.204, 1.547, 24.681], [6.367, 2.998, 24.704], [6.381, 4.465, 22.557], [4.228, 5.955, 18.354], [4.214, 7.444, 20.493], [6.358, 8.96, 20.478], [6.392, 10.542, 18.361], [4.069, 5.815, 22.562], [4.215, 7.449, 24.674], [6.381, 8.995, 24.686], [6.396, 10.539, 22.557], [0.02, 0.182, 27.0], [0.038, 1.553, 28.982], [1.974, 2.998, 29.096], [2.095, 4.437, 26.848], [0.002, 0.149, 30.912], [0.029, 1.528, 33.175], [2.101, 3.132, 33.026], [2.088, 4.443, 31.037], [0.008, 5.991, 26.821], [0.022, 7.448, 28.98], [2.12, 8.995, 28.955], [2.088, 10.544, 26.857], [0.161, 5.847, 31.067], [0.025, 7.45, 33.158], [2.102, 9.034, 33.201], [2.09, 10.542, 31.052], [4.224, 0.043, 26.835], [4.222, 1.559, 28.973], [6.531, 2.867, 28.97], [6.383, 4.451, 26.866], [4.244, 0.009, 31.063], [4.204, 1.547, 33.171], [6.367, 2.998, 33.195], [6.381, 4.465, 31.047], [4.228, 5.955, 26.844], [4.214, 7.444, 28.984], [6.358, 8.96, 28.969], [6.392, 10.542, 26.851], [4.069, 5.815, 31.052], [4.215, 7.449, 33.164], [6.381, 8.995, 33.176], [6.396, 10.539, 31.048]]}, "superlattice_after_relaxing": {"cell_A": [[8.481, 0.0, 0.0], [0.0, 11.994, 0.0], [0.0, 0.0, 34.257]], "symbols": ["In", "As", "Al", "Sb", "Al", "Sb", "Al", "Sb", "Al", "As", "Al", "Sb", "Al", "Sb", "Al", "Sb", "Al", "As", "Al", "Sb", "Al", "Sb", "Al", "As", "Al", "Sb", "Al", "Sb", "Al", "Sb", "Al", "Sb", "In", "As", "Al", "Sb", "Al", "Sb", "Al", "Sb", "Al", "As", "Al", "Sb", "Al", "Sb", "Al", "Sb", "Al", "As", "Al", "Sb", "Al", "Sb", "Al", "As", "Al", "Sb", "Al", "Sb", "Al", "Sb", "Al", "Sb", "Zn", "S", "Zn", "Te", "Zn", "Te", "Zn", "S", "Zn", "Te", "Zn", "Te", "Zn", "Te", "Zn", "Te", "Zn", "Te", "Zn", "Te", "Zn", "Te", "Zn", "Te", "Zn", "Te", "Zn", "Te", "Zn", "Te", "Zn", "Te", "Zn", "S", "Zn", "Te", "Zn", "Te", "Zn", "S", "Zn", "Te", "Zn", "Te", "Zn", "Te", "Zn", "Te", "Zn", "Te", "Zn", "Te", "Zn", "Te", "Zn", "Te", "Zn", "Te", "Zn", "Te", "Zn", "Te", "Zn", "Te"], "positions_A": [[8.479, 0.101, 1.216], [8.462, 1.674, 3.332], [2.137, 2.928, 3.226], [2.095, 4.462, 1.05], [8.483, 0.16, 5.277], [8.463, 1.636, 7.462], [2.128, 3.112, 7.539], [2.119, 4.544, 5.325], [8.489, 6.048, 1.296], [8.457, 7.511, 3.287], [2.018, 8.926, 3.303], [2.203, 10.454, 1.158], [8.383, 6.027, 5.296], [8.466, 7.512, 7.536], [2.127, 9.068, 7.54], [2.102, 10.572, 5.363], [4.246, 0.1, 1.31], [4.267, 1.596, 3.288], [6.351, 3.024, 3.382], [6.387, 4.475, 1.167], [4.24, 0.127, 5.281], [4.264, 1.564, 7.541], [6.359, 3.19, 7.45], [6.378, 4.535, 5.368], [4.236, 5.967, 1.127], [4.259, 7.512, 3.251], [6.459, 8.977, 3.235], [6.28, 10.453, 1.059], [4.356, 5.947, 5.363], [4.258, 7.496, 7.52], [6.357, 9.095, 7.543], [6.379, 10.573, 5.34], [8.467, 0.186, 9.844], [8.466, 1.678, 12.027], [2.134, 2.937, 11.928], [2.095, 4.513, 9.782], [8.48, 0.177, 13.982], [8.45, 1.535, 16.255], [2.107, 3.02, 16.179], [2.112, 4.552, 14.033], [8.472, 6.115, 9.817], [8.462, 7.503, 11.864], [2.017, 8.924, 11.907], [2.188, 10.498, 9.779], [8.382, 6.039, 13.873], [8.456, 7.497, 16.1], [2.11, 9.03, 16.102], [2.102, 10.585, 13.963], [4.254, 0.158, 9.839], [4.259, 1.604, 11.86], [6.351, 3.014, 11.982], [6.383, 4.506, 9.765], [4.239, 0.14, 13.846], [4.273, 1.545, 16.095], [6.382, 3.122, 15.996], [6.382, 4.542, 13.966], [4.245, 6.029, 9.735], [4.252, 7.495, 11.917], [6.457, 8.948, 11.904], [6.29, 10.496, 9.78], [4.355, 5.964, 14.051], [4.266, 7.508, 16.216], [6.372, 9.087, 16.167], [6.376, 10.587, 13.983], [0.002, 0.198, 18.485], [0.037, 1.498, 20.511], [1.976, 2.934, 20.64], [2.094, 4.432, 18.433], [-0.001, 0.086, 22.419], [0.025, 1.472, 24.675], [2.1, 3.069, 24.54], [2.088, 4.387, 22.564], [-0.004, 6.017, 18.214], [0.028, 7.372, 20.462], [2.122, 8.933, 20.426], [2.091, 10.517, 18.327], [0.16, 5.793, 22.574], [0.022, 7.39, 24.677], [2.101, 8.977, 24.694], [2.089, 10.48, 22.532], [4.245, 0.057, 18.229], [4.214, 1.487, 20.452], [6.525, 2.8, 20.44], [6.379, 4.421, 18.316], [4.244, -0.046, 22.564], [4.205, 1.483, 24.689], [6.365, 2.946, 24.684], [6.377, 4.406, 22.521], [4.238, 5.977, 18.297], [4.208, 7.373, 20.505], [6.357, 8.866, 20.497], [6.392, 10.508, 18.427], [4.063, 5.759, 22.574], [4.215, 7.393, 24.679], [6.378, 8.938, 24.688], [6.394, 10.475, 22.555], [0.019, 0.12, 26.976], [0.033, 1.493, 28.943], [1.973, 2.935, 29.08], [2.095, 4.383, 26.845], [0.002, 0.079, 30.853], [0.034, 1.567, 33.021], [2.113, 3.178, 33.047], [2.089, 4.389, 30.999], [0.007, 5.94, 26.848], [0.02, 7.392, 29.023], [2.12, 8.943, 28.959], [2.086, 10.484, 26.849], [0.156, 5.781, 31.116], [0.029, 7.4, 33.245], [2.121, 9.024, 33.267], [2.085, 10.473, 31.068], [4.221, -0.009, 26.864], [4.22, 1.489, 29.026], [6.529, 2.812, 28.975], [6.381, 4.392, 26.86], [4.243, -0.059, 31.135], [4.205, 1.503, 33.271], [6.364, 3.024, 33.284], [6.369, 4.401, 31.058], [4.229, 5.9, 26.848], [4.215, 7.396, 28.979], [6.357, 8.91, 28.969], [6.389, 10.484, 26.849], [4.063, 5.735, 31.017], [4.21, 7.374, 33.116], [6.362, 8.96, 33.2], [6.398, 10.473, 31.048]]}, "run_times": ["r²SCAN+rVV10 relaxation of a strained layer in VASP, 2 runs (32 atoms): 2,157 to 2,858 s each on 16 vCPUs (AMD EPYC).", "r²SCAN and HSE06 levels of a strained layer in VASP, 2 runs (32 atoms): 952 to 2,341 s each on 16 vCPUs (AMD EPYC).", "r²SCAN levels of a strained layer, without and with spin–orbit coupling, in VASP, 2 runs (32 atoms): 431 to 776 s each on 16 vCPUs (AMD EPYC, Intel Xeon).", "r²SCAN relaxation of the superlattice in VASP (128 atoms): 2,575 s on 60 vCPUs (AMD EPYC)."]}